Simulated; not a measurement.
{"formula": "Cs4CaNi3F12", "space_group": "R-3m", "property": "magnetic ordering temperature, exchange couplings and magnons", "method": {"name": "r²SCAN+U (U = 2.4 eV on Ni) fit to collinear orders' energies, with a classical Monte Carlo", "program": "The DFT code and UppASD 6.0.2", "known_error": "On oxides and fluorides with a U it was mostly too low, and came within a quarter of the measured ordering temperature for 7 of 9 in our first test but only 1 of 11 in a second, where it gave 0.1 to 2 times the measured one, and it was far too high for a ferromagnetic iodide."}, "notes": ["These values belong to the calculated collinear order, which may well not be the real one, and another order would have others.", "The couplings are from the energies of collinear orders, with the relaxed crystal held. 12 runs were made, in cells of up to 40 atoms. The k-meshes have 16 to 32 points.", "The Curie–Weiss temperature is much rougher than an ordering temperature, and can have the wrong sign where couplings compete.", "A coupling's neighbours are the number of such pairs that an atom of its first site has, on average.", "With the same couplings, quantum spins S would have mean-field and Curie–Weiss temperatures (S + 1)/S times as large as these classical ones.", "With a U the couplings and magnons may still be too strong. Classical spins order too low, which can hide that in the temperature.", "An element's sites are numbered as they come in the structure.", "The remaining notes are on the crystal's structure and ground state.", "In our tests on five chlorides and bromides, the gap in r²SCAN with a U was up to 1.5 eV too narrow. We have tested no fluoride, whose gap may be several eV too narrow.", "r²SCAN+U can choose the wrong magnetic order, or give one to a crystal that really has none."], "caution": "The crystal's structure or ground state is in some doubt; see the notes after the results.", "values": {"curie_temperature_K": null, "mean_field_temperature_K": null, "curie_weiss_temperature_K": 13, "model_keeps_the_order": true, "magnon_bandwidth_meV": null, "mean_spins_with_what_they_induce_μB": {"Ni1": 2.0, "Ni2": 2.0}, "chief_couplings": [{"pair": "Ni1–Ni2", "distance_Å": 2.7, "neighbours": 2, "J_meV": 2.62}, {"pair": "Ni2–Ni2", "distance_Å": 5.4, "neighbours": 1, "J_meV": -0.14}]}, "structure": {"cell": {"a": 6.222, "c": 30.075}, "sites": [["Cs", "6c", 0, 0, 0.1307], ["Cs", "6c", 0, 0, 0.285], ["Ca", "3a", 0, 0, 0], ["Ni", "3b", 0, 0, 0.5], ["Ni", "6c", 0, 0, 0.4102], ["F", "18h", 0.1414, 0.8586, 0.4564], ["F", "18h", 0.1583, 0.8417, 0.6248]], "relaxed_in": "r²SCAN+U (U = 2.4 eV on Ni)", "starting_structure": "a calculated one from the Materials Cloud three-dimensional crystals database, as copied in the data set Massive Atomic Diversity"}, "ground_state": {"method": "r²SCAN+U", "program": "dft", "energy_above_hull_meV_per_atom": 0, "magnetic_order": "ferromagnetic", "kind_of_order_is_decided_in_this_method": false}, "notes_on_the_results": {"notes": ["They are fitted to E = −Σ J e·e over pairs of unit vectors, so a positive J favours parallel spins. There are 6 couplings, out to 6.8 Å, which take in those of longer bonds. Of the couplings, 4 are too small to tell from none, and taken as none. The fit misses the energies by 0.03 meV per spin, where those energies span 3.5 meV per spin.", "All of one atom's couplings add up to: Ni1 +5.25, Ni2 +2.48 meV.", "In the model this order is stable against every small turn, so no spiral, canting or other order lies lower.", "In a classical Monte Carlo (UppASD) it is disordered even at a twenty-fifth of the 14 K of mean field, so no ordering temperature or magnons are given. Its couplings of over a twentieth of the strongest join the spins only into small groups.", "The remaining notes are on the crystal's structure and ground state.", "The magnetic order is undecided, since the lowest states are too close to rank with confidence."]}, "run_times": {"this_property": ["r²SCAN+U single point, 6 runs (40 atoms, 18 k-points, spin-polarised): 15 to 28 s each on 16 vCPUs (AMD EPYC), summing to 2.1 min.", "r²SCAN+U single point, 6 runs (spin-polarised): from 15 s (20 atoms, 32 k-points) to 26 s (40 atoms, 16 k-points) on 4 vCPUs (AMD EPYC), summing to 2.0 min.", "UppASD, classical Heisenberg Monte Carlo temperature scan with the model's ground state and spin waves (3 spins and 3 couplings per cell, supercells of some thousands of spins): 5 s on 16 vCPUs (Intel Xeon).", "Together these used 43 vCPU-minutes."]}}